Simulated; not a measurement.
{"formula": "Mg7Ga2", "space_group": "P-31m", "property": "plasma frequency and Fermi velocity", "method": {"name": "r²SCAN", "program": "The DFT code and BoltzTraP2 26.3.1", "known_error": "In our tests on 28 metals, its plasma frequencies missed the measured ones by 13% in the median and were mostly too high, most of all in the magnets Fe and FeSn, at 1.7 and 2.6 times the measured."}, "notes": ["BoltzTraP2 interpolated the bands from 14840 irreducible k-points. The sums over the Fermi surface are at 300 K, without spin–orbit coupling. The plasma frequency is Drude's, unscreened. All electrons are taken to have one mean free path λ, which isn't calculated. Correlations that make electrons heavier are left out."], "structure": {"cell": {"a": 5.452, "c": 7.316}, "sites": [["Mg", "1a", 0, 0, 0], ["Mg", "6k", 0.3406, 0, 0.3231], ["Ga", "2c", "1/3", "2/3", 0]], "relaxed_in": "r²SCAN", "starting_structure": "a calculated one from the Alexandria database"}, "values": {"plasma_frequency_eV": 6.05, "rms_fermi_velocity_1e5_m_per_s": 9.03, "resistivity_times_mean_free_path_1e-16_ohm_m2": 13.0, "lowest_plasma_frequency_eV": 5.69, "highest_plasma_frequency_eV": 6.23, "resistivity_times_mean_free_path_along_best_axis_1e-16_ohm_m2": 12.4, "resistivity_times_mean_free_path_along_worst_axis_1e-16_ohm_m2": 14.2}, "ground_state": {"method": "r²SCAN", "program": "dft", "energy_above_hull_meV_per_atom": 86, "magnetic_order": "none"}, "notes_on_the_results": {"notes": ["The plasma frequency is 6.23 eV in the ab plane and 5.69 along c, with a root mean square of 6.05. On their own k-mesh, these sums have 0.36 states per eV and atom at the Fermi level.", "The resistivity times λ is 12.4 × 10⁻¹⁶ Ω m² in the ab plane and 14.2 along c, with a harmonic mean of 13.0."]}, "run_times": {"this_property": ["r²SCAN single point with band energies (9 atoms, 294 k-points, bands at 54 k-points): 9 s on 4 vCPUs (Intel Xeon).", "r²SCAN single point with band energies, 20 runs (9 atoms, 294 k-points): from 7 s (bands at 143 k-points) to 42 s (bands at 2,120 k-points) on 16 vCPUs, summing to 7.7 min.", "BoltzTraP2, band interpolation and Boltzmann transport, 5 runs (9 atoms, 10 bands): from 17 s (143 irreducible k-points) to 52 s (2,321 irreducible k-points) on 4 vCPUs (AMD EPYC), summing to 2.1 min.", "BoltzTraP2, band interpolation and Boltzmann transport, 2 runs (9 atoms, 10 bands): 4.8 min (6,750 irreducible k-points) and 18 min (14,840 irreducible k-points) on 32 vCPUs.", "Together these used 14 vCPU-hours."]}}